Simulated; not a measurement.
{"title": "HF replacing H on (*C)₃CH, with a second HF as the proton's relay, on diamond(111), with one H on each top C atom", "sort": "exchange of an end group", "process": "chemical etching, by neutral molecules or atoms in a vacuum, with no ions, light or solvent", "equation": "(*C)₃CH + HF(g) + HF(g) → (*C)₃CF + HF(g) + H₂(g)", "notation": "A star marks an atom that is bound to the rest of the solid, a dot a dangling bond, and (g) one molecule or atom in the gas.", "surface": "diamond(111), with one H on each top C atom.", "molecules": ["HF, hydrogen fluoride"], "series": [{"series": "A molecule breaks one of a surface atom's bonds (the etchant: HF; the surface: diamond(111), with one H on each top C atom; the site: 1; the bond: to H; the atom's end groups: H; the atom's bonds to the solid: 3)", "what_changes": "the proton's relay", "here": "HF"}, {"series": "A molecule breaks one of a surface atom's bonds (the etchant: HF; the proton's relay: HF; the atom's end groups: H; the atom's bonds to the solid: 3; the kind of bond: an end group's)", "what_changes": "the surface and its site", "here": "diamond(111), with one H on each top C atom; site 1; (*C)₃CH; bond to H"}], "method": {"slab": "The slab was cut from the bulk crystal, with 3 bilayers and an H-capped back. The lowest bilayer and its H are held. For this record DFT relaxed all but the 48 held atoms of the slab's 128 (C₉₆H₃₂), in a periodic cell of 10.06 by 10.06 Å at 120° (0.88 nm²) that is 22.5 Å high. The cell's sides and the held atoms' places were set beforehand, with our DFT code, another plane-wave PAW code.", "dft": "Plane-wave PAW DFT in VASP 6.6.1, with a cutoff of 500 eV, a 2×2 mesh of k-points shifted from Γ by 0.5 and 0.5 of a step, Gaussian smearing of 0.01 eV and a dipole correction. Each gas is one molecule in a box, at the same cutoff. The PAW datasets are VASP's C_GW_new, F_GW_new and H_GW, whose projectors are applied in real space on slabs. Structures were converged on r²SCAN+rVV10's own forces, to 0.03 eV/Å unless a doubt says otherwise, by our optimiser, in which a learned potential only chooses the next point. Each energy is then a single point from a fresh start, with its total moment held at a whole number. Where a closed shell on a slab had orbitals that polarise easily, or a narrow gap, a start with opposed moments was tried too, and a triplet if that won, if the gap was narrow or, in r²SCAN+rVV10, if one atom had filled and empty levels close together. A molecule with a small gap was tried at other total moments. Other methods began from r²SCAN+rVV10's moments, and on a slab kept an open shell's total. The lowest state is given, and that search can miss a lower one. The values in HSE06-D3(BJ), rev-vdW-DF2 and RPBE are such single points on r²SCAN+rVV10's structures, and not those methods' own minima or saddles. RPBE has no dispersion term, so can put a state that dispersion binds, as it does a large adsorbed molecule, far too high. Short launches in RPBE start each run, seed its spins, and print the charges of r²SCAN+rVV10's orbitals, which they then hold still. Their energies and forces, of which VASP can warn, aren't used. HSE06's exact exchange is on VASP's coarser grid (PRECFOCK = Fast), which by an estimate puts about 1% of such cases off by 0.02 to 0.05 eV, or over 10% of a small value.", "search": "Paths were searched with the potential PET-MAD (PET-MAD-S 1.6, learned from r²SCAN without spin), with D3(BJ) added. From 1 choice of reacting atoms it relaxed 349 poses with the bonds half made, tried to climb from 28 of them to saddles, and drove the bonds from 30 other starts, and found 15 paths, repeats included. 3 of the lowest paths were then tried in DFT. A path, or another reaction altogether, may exist. Beside those counts, a second search from 33 new starts, with another learned potential, offered DFT no further path. The lowest product was also sought by a second search, from new starts.", "zero_point_terms": "They are harmonic, from the vibrations of 9 atoms at and around the reacting bonds, with all the others held. DFT's are from central differences of 0.03 Å, which soften the turning of an X–H, so that a free H₂'s or HF's reads up to about 200i cm⁻¹. "}, "known_errors": ["Where 17 saddles from the same search were set against experiments, mostly for small molecules on silicon and metals, r²SCAN+rVV10's energy from the gas was off by 0.38 eV on average (70% of their mean size), and too low in 16. Against seven measured activation energies of eliminations from silanes, halodisilanes and germanes in the gas, r²SCAN+rVV10 with zero-point terms was off by 0.18 eV on average (8%), and missed our mark on the changes between like reactions (0.28 eV off, or about 100% of their mean size). On those molecules ωB97M-V (7%) and CCSD(T) (5%) met our marks. The highest step of one atom's removal didn't predict the measured activation energies of eight whole etches of Si and SiO₂, and missed our mark. Three of those, all by halogens or their atoms, had a stage for which no path to a stable product was found, and the other five were off by 0.8 eV on average (about 80%). These checks, and any counts of repeated searches, are from calculations in our DFT code, another code. The quickest 26 of 28 steps that were searched afresh in both codes had the same sort of outcome, though in one a search found only a part of the path. Their r²SCAN+rVV10 barriers and other energies differed by a mean 0.018 eV (under 2%), and by at most 0.05 eV but for two reaction energies (0.13 and 0.28 eV), whose searches probably found different products. The other 2 weren't compared.", "In a random 44 steps with a whole barrier, a harder search from another seed moved that by a mean 0.04 eV (3%), and lowered no highest saddle by over 0.05 eV, but in two it found only a barrier 0.3 or 0.5 eV (5 or 48%) higher. Of eight with a partial or stray path, it lowered one by 1.05 eV (75% of those barriers' mean). Of 11 with no barrier, it gave a saddle in one. ", "Energies are electronic ones, extrapolated to no smearing, with no zero-point, thermal or entropy terms and no spin–orbit coupling. They hold for this slab and coverage, and the slab's size wasn't varied for this case."], "reacting_bonds": {"mechanism_searched": "The reacting C atom gains F, and the H atom from which it parts gains H. The proton goes by way of a second HF, which takes it and gives up one of its own.", "where_the_product's_search_began": "by a relay", "bonds_to_form": ["C81–F129", "F131–H130", "H113–H132"], "bonds_to_break": ["F129–H130", "F131–H132", "C81–H113"]}, "outcome": "No path for this step was found, so the barrier is unknown. The search ended thus: “It reacted in another way first.” The product is the lowest that a separate search with the potential found, relaxed by DFT.", "values": [{"quantity": "barrier", "definition": "No path was found.", "eV": null}, {"quantity": "adsorption energy", "definition": "The energy of the adsorbed complex less that of the reactants apart. It's negative where the gas binds, before it reacts. Only places near the reacting sites were searched.", "eV": {"r²SCAN+rVV10": -0.52, "HSE06-D3(BJ)": -0.43, "rev-vdW-DF2": -0.44, "RPBE": -0.12}, "agreement": "The slab's 3 methods with dispersion agree on the sign, and span 0.09 eV, or 17% of r²SCAN+rVV10's value. RPBE, without dispersion, has the same sign as r²SCAN+rVV10.", "zero_point_term_to_add_eV": {"r²SCAN+rVV10": 0.1}}, {"quantity": "reaction energy", "definition": "The energy of the products apart less that of the reactants apart. It's negative where the step releases energy.", "eV": {"r²SCAN+rVV10": 0.62, "HSE06-D3(BJ)": 0.82, "rev-vdW-DF2": 0.61, "RPBE": 0.84}, "agreement": "The slab's 3 methods with dispersion agree on the sign, and span 0.21 eV, or 34% of r²SCAN+rVV10's value. RPBE, without dispersion, has the same sign as r²SCAN+rVV10.", "zero_point_term_to_add_eV": {"r²SCAN+rVV10": -0.22}}], "states": {"about": "All of these are r²SCAN+rVV10's, unless a key names another method. An atom's number is its place in the cell, and a bonded neighbour is any atom within about 1.3 times the sum of the covalent radii, which at a saddle can be a mere contact. Energies count from the surface before the step, with any arriving gas far away. Stiff vibrations are the harmonic ones above 1300 cm⁻¹, of the atoms around the reacting bonds alone. A slab's gap and edges are those of the whole thin slab at its k-points, surface states and underside included, so they aren't the material's own. Those points omit Γ, so they can overstate even the slab's gap, and serve only to compare states. Where a molecule has no bound empty level, its LUMO is a state of its box. The dipole is the whole cell's, and is positive where its positive end is on top. Bader's charges are from VASP's smooth valence density, in basins that critic2 found, and in tests lay up to 0.23 e from those of our DFT code (about 6% of Si's, and 10% of H's). ", "in_order": [{"state": "the surface before the step", "is": "a minimum", "lengths_Å": {"C81–H113": 1.11}, "stiff_vibrations_per_cm": [1313, 1314, 2924], "bonded_neighbours_Å": {"C81": "H113 1.11, C80 1.53, C65 1.53, C77 1.53", "H113": "C81 1.11"}, "bader_charges_e": {"C81": 0.02, "H113": -0.03}, "gap_eV": {"r²SCAN+rVV10": 3.38, "HSE06-D3(BJ)": 3.75}, "band_edges_from_the_vacuum_eV": {"r²SCAN+rVV10": {"highest_filled": -3.98, "lowest_empty": -0.59}, "HSE06-D3(BJ)": {"highest_filled": -4.41, "lowest_empty": -0.66}}, "dipole_e_Å": -0.03}, {"state": "the first arriving gas", "is": "a molecule of HF", "lengths_Å": {"F129–H130": 0.92}, "stiff_vibrations_per_cm": [4055], "bonded_neighbours_Å": {"F129": "H130 0.92", "H130": "F129 0.92"}, "bader_charges_e": {"F129": -0.77, "H130": 0.77}, "homo_lumo_gap_eV": {"r²SCAN+rVV10": 9.72, "HSE06-D3(BJ)": 10.73}}, {"state": "the second arriving gas", "is": "a molecule of HF", "lengths_Å": {"F131–H132": 0.92}, "stiff_vibrations_per_cm": [4055], "bonded_neighbours_Å": {"F131": "H132 0.92", "H132": "F131 0.92"}, "bader_charges_e": {"F131": -0.77, "H132": 0.77}, "homo_lumo_gap_eV": {"r²SCAN+rVV10": 9.72, "HSE06-D3(BJ)": 10.73}}, {"state": "the adsorbed complex", "is": "a minimum off the path, the lowest that was found with the gas whole, which may lie at another site", "energy_eV": -0.52, "lengths_Å": {"F131–H130": 1.73, "F129–H130": 0.93, "F131–H132": 0.93, "H132–H117": 1.85, "H132–H113": 2.04}, "stiff_vibrations_per_cm": [1302, 1313, 2916, 3750, 3819], "bonded_neighbours_Å": {"H113": "C81 1.11", "H117": "C85 1.11", "F129": "H130 0.93", "H130": "F129 0.93", "F131": "H132 0.93", "H132": "F131 0.93"}, "bader_charges_e": {"H113": -0.04, "H117": -0.07, "F129": -0.8, "H130": 0.78, "F131": -0.8, "H132": 0.77, "sum over the atoms from the gas": -0.05}, "gap_eV": {"r²SCAN+rVV10": 3.37, "HSE06-D3(BJ)": 3.79}, "dipole_e_Å": -0.34}, {"state": "the surface after the step", "is": "a minimum", "lengths_Å": {"C81–F129": 1.43}, "bonded_neighbours_Å": {"C81": "F129 1.43, C77 1.53, C80 1.53, C65 1.53", "F129": "C81 1.43"}, "bader_charges_e": {"C81": 0.48, "F129": -0.67}, "gap_eV": {"r²SCAN+rVV10": 3.44, "HSE06-D3(BJ)": 3.83}, "band_edges_from_the_vacuum_eV": {"r²SCAN+rVV10": {"highest_filled": -4.3, "lowest_empty": -0.86}, "HSE06-D3(BJ)": {"highest_filled": -4.75, "lowest_empty": -0.92}}, "dipole_e_Å": -0.18}, {"state": "the first leaving gas", "is": "a molecule of HF", "lengths_Å": {"F131–H130": 0.92}, "stiff_vibrations_per_cm": [4061], "bonded_neighbours_Å": {"H130": "F131 0.92", "F131": "H130 0.92"}, "bader_charges_e": {"H130": 0.78, "F131": -0.78}, "homo_lumo_gap_eV": {"r²SCAN+rVV10": 9.71, "HSE06-D3(BJ)": 10.73}}, {"state": "the second leaving gas", "is": "a molecule of H₂", "lengths_Å": {"H113–H132": 0.74}, "stiff_vibrations_per_cm": [4379], "bonded_neighbours_Å": {"H113": "H132 0.74", "H132": "H113 0.74"}, "bader_charges_e": {"H113": 0.03, "H132": -0.03}, "homo_lumo_gap_eV": {"r²SCAN+rVV10": 10.86, "HSE06-D3(BJ)": 11.46}}]}, "structures": {"about": "Positions in Å of the reacting groups and the atoms that hold them, with the vacuum along +z. The minima and saddles are r²SCAN+rVV10's. The slab is periodic in its plane, so two bonded atoms may be printed a cell apart.", "the surface before the step": "C65 2.52 5.81 11.21; C77 0.00 5.81 11.21; C80 1.26 3.63 11.21; C81 1.26 5.08 11.70; H113 1.26 5.08 12.81", "the surface after the step": "C65 2.52 5.81 11.21; C77 0.00 5.81 11.21; C80 1.26 3.63 11.21; C81 1.26 5.08 11.68; F129 1.26 5.08 13.11"}, "run_times": ["search for the step's paths with the learned potential PET-MAD and D3(BJ), 2 runs (132 atoms): 6,937 to 7,096 s each on 16 vCPUs (AMD EPYC, Intel Xeon).", "starts for a second search with the learned potential PET-MAD and D3(BJ), 2 runs (132 atoms): 343 to 368 s each on 8 vCPUs (AMD EPYC).", "searches for saddles and their ends with a learned potential, and not DFT, 2 runs (132 atoms): 160 to 333 s each on one shared H100.", "r²SCAN+rVV10 relaxation in VASP, with the learned potential PET-MAD choosing the steps, 8 runs (128 to 132 atoms): 373 to 914 s each on 32 vCPUs (AMD EPYC, Intel Xeon).", "r²SCAN+rVV10 single point in VASP, after a rough start in RPBE, 8 runs (128 to 132 atoms): 207 to 364 s each on 32 vCPUs (AMD EPYC).", "r²SCAN+rVV10 relaxation of a molecule in VASP, with the learned potential PET-MAD choosing the steps, 3 runs (2 atoms): 52 to 112 s each on 8 vCPUs (AMD EPYC, Intel Xeon).", "r²SCAN+rVV10 single point of a molecule in VASP, after a rough start in RPBE, 3 runs (2 atoms): 86 to 94 s each on 8 vCPUs (AMD EPYC).", "r²SCAN+rVV10 search for saddles and their ends in VASP, with the learned potential PET-MAD choosing the steps, 2 runs (132 atoms): 26,548 to 37,972 s each on 32 vCPUs (AMD EPYC, Intel Xeon).", "search for the lowest product with the learned potential PET-MAD and D3(BJ), 2 runs (130 to 132 atoms): 179 to 191 s each on 16 vCPUs (AMD EPYC).", "first guesses at the step's saddles with the learned potential PET-MAD and D3(BJ) (130 atoms): 330 s on 16 vCPUs (AMD EPYC).", "relaxations with a learned potential, and not DFT (128 atoms): 14 s on one shared H100.", "checks of the proposed structures with the learned potential PET-MAD and D3(BJ) (130 atoms): 40 s on 8 vCPUs (AMD EPYC).", "rev-vdW-DF2 single point of a molecule in VASP, after a rough start in RPBE, 3 runs (2 atoms): 32 to 40 s each on 8 vCPUs (AMD EPYC, Intel Xeon).", "RPBE single point of a molecule in VASP, after a rough start in RPBE, 3 runs (2 atoms): 15 to 21 s each on 8 vCPUs (AMD EPYC, Intel Xeon).", "HSE06-D3(BJ) single point of a molecule in VASP, after a rough start in RPBE, 3 runs (2 atoms): 28 to 32 s each on 8 vCPUs (AMD EPYC).", "rev-vdW-DF2 single point in VASP, after a rough start in RPBE, 4 runs (128 to 132 atoms): 244 to 289 s each on 16 vCPUs (AMD EPYC, Intel Xeon).", "RPBE single point in VASP, after a rough start in RPBE, 4 runs (128 to 132 atoms): 202 to 227 s each on 16 vCPUs (AMD EPYC, Intel Xeon).", "HSE06-D3(BJ) single point in VASP, after a rough start in RPBE, 4 runs (128 to 132 atoms): 1,239 to 1,439 s each on 32 vCPUs (AMD EPYC).", "r²SCAN+rVV10 force constants by finite differences in VASP, 4 runs (128 to 132 atoms): 2,433 to 5,633 s each on 32 vCPUs (AMD EPYC, Intel Xeon).", "r²SCAN+rVV10 force constants by finite differences in VASP, 3 runs (2 atoms): 207 to 303 s each on 8 vCPUs (AMD EPYC)."]}